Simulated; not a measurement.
{"formula": "Na3NpGe2Te6", "space_group": "C2/m", "property": "relaxed structure and formation energy", "method": {"name": "r²SCAN+rVV10", "program": "dft", "known_error": "On compounds of Pa to Cm in our tests, with or without rVV10, it missed over 50 measured formation enthalpies by 0.07 to 0.08 eV per atom and 147 volumes by 2.2% on average."}, "notes": ["A learned potential took the relaxation's first steps, and DFT finished it. No distortion of lower symmetry was looked for, except any that an order of spins or orbitals brings, so the crystal may be unstable against one.", "The values with spin–orbit coupling rest on a further run, with no atom moved and the spins started along c. All the others leave it out. With Pa to Cm we haven't tested the coupling's effect on the formation energy against measurement, and it can differ much between functionals and between programs.", "The hull is built from a list of measured and predicted phases of these elements, in the same method. Most of those were relaxed by a learned potential and then loosely by DFT, which in a few left the potential's cell as it was.", "In our tests the cohesive energies of Th to Cm missed by up to 1 eV per atom.", "The states at the Fermi level are averaged over about 0.1 eV.", "A label such as Na1 counts that element's sites, in the structure's order.", "The formation energy is relative to bcc Na, α-Np, diamond Ge and trigonal Te.", "Our list of phases has no other structure of this formula, so none was compared.", "A partly filled 5f shell has several states in r²SCAN, and a calculation can end in one that is up to 0.1 eV per atom above the lowest, with another gap and another ranking of the magnetic orders. In our tests, r²SCAN's volumes for metals with moments on uranium, plutonium or americium ran from 6% too small to 15% too large.", "The moments on neptunium are the spins alone, without the orbital moment, which opposes the spin and is usually as large or larger. The real moments on neptunium, and their order, may be quite different, and in many such metals they vanish.", "Neptunium has no stable isotope, so this crystal is radioactive.", "r²SCAN+rVV10 can give a metal moments that are too large, or that the real one lacks, and can choose the wrong order."], "caution": "Some of these results are doubtful; see the notes after them.", "values": {"formation_energy_eV_per_atom": -0.702, "energy_above_hull_meV_per_atom": 89, "cohesive_energy_eV_per_atom": 3.32, "band_gap_eV": 0.0, "states_at_fermi_level_per_eV_per_atom": 0.37, "unenhanced_sommerfeld_coefficient_mJ_per_K2_per_mol_of_atoms": 0.87, "density_g_per_cm3": 5.68, "volume_Å3_per_atom": 29.65, "magnetic_order": "ferromagnetic", "kind_of_order_is_decided_in_this_method": false, "net_moment_μB_per_formula_unit": 2.69, "formation_energy_with_spin_orbit_eV_per_atom": -0.699, "band_gap_with_spin_orbit_eV": 0.0, "states_at_fermi_level_with_spin_orbit_per_eV_per_atom": 0.38, "dimensions_of_bonding": 3, "is_polar": false, "nearest_neighbours_Å": {"Ge–Te": 2.97, "Np–Te": 3.03, "Na–Te": 3.17}, "neighbours": {"Na1": "6 Te (2 at 3.17 and 4 at 3.23 Å) [NaTe₆ octahedron, angles 84 to 96°]", "Na2": "6 Te (2 at 3.17 and 4 at 3.23 Å) [NaTe₆ octahedron, angles 84 to 96°]", "Np": "6 Te at 3.03 Å [NpTe₆ octahedron, angles 87 to 93°]", "Ge": "6 Te at 2.97 Å [GeTe₆ octahedron]", "Te1": "2 Ge at 2.97 Å, 1 Np at 3.03 Å and 3 Na (1 at 3.17 and 2 at 3.23 Å)", "Te2": "2 Ge at 2.97 Å, 1 Np at 3.03 Å and 3 Na (1 at 3.17 and 2 at 3.23 Å)"}, "lowest_mixture_of_other_formulas": [{"formula": "Na4Ge2Te5", "space_group": "P-1", "share_of_atoms": 0.611, "formation_energy_eV_per_atom": -0.702, "structure_is_from": "the Materials Project"}, {"formula": "NpTe3", "space_group": "Cmcm", "share_of_atoms": 0.222, "formation_energy_eV_per_atom": -0.961, "structure_is_from": "the Materials Project"}, {"formula": "NaNpTe2", "space_group": "R-3m", "share_of_atoms": 0.111, "formation_energy_eV_per_atom": -1.338, "structure_is_from": "Alexandria"}, {"formula": "Ge", "share_of_atoms": 0.056}], "energy_above_that_mixture_meV_per_atom": 89}, "structure": {"cell": {"a": 7.485, "b": 12.942, "c": 7.758, "beta": 108.73}, "sites": [["Na", "2a", 0, 0, 0], ["Na", "4g", 0, 0.3335, 0], ["Np", "2d", 0, 0.5, 0.5], ["Ge", "4h", 0, 0.1667, 0.5], ["Te", "4i", 0.2354, 0, 0.7248], ["Te", "8j", 0.2447, 0.3301, 0.7246]], "relaxed_in": "r²SCAN+rVV10", "before_relaxation": {"source": "a calculated one from the Alexandria database", "space_group": "C2/m", "cell": {"a": 7.615, "b": 13.195, "c": 7.789, "beta": 108.98}, "sites": [["Na", "2a", 0, 0, 0], ["Na", "4g", 0, 0.3314, 0], ["Np", "2d", 0, 0.5, 0.5], ["Ge", "4h", 0, 0.1663, 0.5], ["Te", "4i", 0.2413, 0, 0.7202], ["Te", "8j", 0.2394, 0.3338, 0.7202]]}}, "notes_on_the_results": {"notes": ["Through its 6 Te, each Na shares edges with 6 Na, 2 Np and 4 Ge, and corners with 2 Np and 4 Ge. Through its 6 Te, Np shares edges with 6 Na and 6 Ge, and corners with 6 Na. Through its 6 Te, Ge shares edges with 6 Na, 3 Np and 3 Ge, and corners with 6 Na.", "The magnetic order is undecided, since the orders that were compared may have ended in different structures or states.", "Its Fermi level lies about 0.3 eV below a gap of about 0.4 eV, with 1 hole between them for every 12 atoms. DFT can miss strong correlation in the 5f bands of neptunium, so the real states at the Fermi level may be quite different."]}, "run_times": {"relaxation_and_ground_state": ["The learned potential PET-OMat, first guess at the structure, which DFT may not use (12 atoms): 9 s on 4 vCPUs (AMD EPYC).", "r²SCAN+rVV10 single point (12 atoms, 3×3×3 k-mesh, spin-polarised): 6.8 min on 4 vCPUs (Intel Xeon).", "r²SCAN+rVV10 single point, 12 runs (spin-polarised): from 60 s (12 atoms, 180 k-points, light settings) to 7.8 min (24 atoms, 147 k-points) on 16 vCPUs (Intel Xeon), summing to 34 min.", "r²SCAN+rVV10 single point (24 atoms, 147 k-points, spin-polarised): 22 min on 32 vCPUs (Intel Xeon).", "r²SCAN+rVV10 relaxation, 4 runs (spin-polarised): from 5.4 min (12 atoms, 5×5×5 k-mesh, 6 steps) to 21 min (24 atoms, 147 k-points, 3 steps) on 16 vCPUs (Intel Xeon), summing to 45 min.", "r²SCAN+rVV10 single point with band energies, 2 runs (12 atoms, 294 k-points, spin-polarised): 2.6 min (bands at 67 k-points) and 5.3 min (bands at 215 k-points) on 16 vCPUs (Intel Xeon).", "r²SCAN+rVV10 single point with density of states (12 atoms, 63 k-points, 504-point k-mesh for the density of states, spin-polarised): 76 s on 16 vCPUs (Intel Xeon).", "r²SCAN+rVV10+SOC single point with density of states (12 atoms, 63 k-points, 504-point k-mesh for the density of states): 8.9 min on 16 vCPUs (Intel Xeon).", "Together these used 38 vCPU-hours."]}}